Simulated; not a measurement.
{"material": "amorphous Hf₄₇Zr₄₀Ti₁₃ oxide", "family": "amorphous high-κ oxides", "design": {"base": "Hf", "second": "Ti", "second_percent": 13, "third": "Zr", "third_percent": 40, "fourth": null, "fourth_percent": 0, "nitrogen": 0}, "nominal_atomic_percent": {"Hf": 15.67, "O": 66.67, "Ti": 4.33, "Zr": 13.33}, "method": "One cell of this glass, which learned potentials quenched from the melt and DFT then relaxed. One cell's values scatter about the glass's. Springs kept the hot anions from pairing. So fast a quench leaves more disorder than a real glass has, and the composition may really crystallise or unmix. VASP then calculated the cells in r²SCAN+rVV10 at one k-point, without spin. A learned potential proposes how the ions follow a strain or a field, and directions in which it slides are pinned. That can leave one cell's modulus a fifth too high. The moduli are Voigt's averages, an upper bound. Neighbours are counted within 1.32 times the cation's usual distance to its three nearest anions, and their means are over the cations. The mean bond length averages each kind of bond's median. The formation energy is from the elements' crystals and molecules, with no correction. The electrons' responses are plain r²SCAN's. The spectrum is of independent electrons on a finer mesh, with the empty bands raised by HSE06's shift. Tauc's line is fitted where α is 30,000 to 200,000 per cm, and no gap is given where it ends well below the cells' lowest transitions. The index is at 633 nm, from ε∞ in a finite field, with that spectrum's dispersion.", "check_against_measurements": {"summary": "Against measurements on dense films and bulk glasses of oxides and oxynitrides, this method's mean error, and its root-mean-square error in a change, were: density 1% low and 5% (45 cases); Young's modulus 18% low and 21% (29 cases); index 1% high and 3% (34 cases); dielectric constant κ 3% low and 37% (76 cases); Tauc gap 13% low and 23% (31 cases, and 1 with no value). Over amorphous materials of all sorts, they were 1% high and 2% for 50 bond lengths, and 1% high and 13% for 53 coordination numbers. No formation energy or thermal conductivity was compared.", "properties": {"density": {"bar": "met", "least_change_taken_as_resolved": "12%"}, "Young's modulus": {"bar": "missed, with an error in a change of 21% (23% among films), against a bar of 11% and 64% for predicting no change", "least_change_taken_as_resolved": "26%"}, "refractive index": {"bar": "missed, with an error in a change of 4.1% among films, against a bar of 3.5% and 19% for predicting no change", "least_change_taken_as_resolved": "7%"}, "dielectric constant κ": {"bar": "missed, with an error in a change of 37% (45% among films), against a bar of 15% and 90% for predicting no change", "least_change_taken_as_resolved": "57%"}, "Tauc gap": {"bar": "missed, with an error in a change of 23%, against a bar of 9% and 39% for predicting no change", "least_change_taken_as_resolved": "26%"}, "mean bond length": {"bar": "missed, with an error in a change of 2.7% among films, against a bar of 2% and 22% for predicting no change", "least_change_taken_as_resolved": "4%"}, "mean coordination number": {"bar": "missed, with an error in a change of 13% (15% among films), against a bar of 10% and 69% for predicting no change", "least_change_taken_as_resolved": "17%"}}}, "known_limit": "In the comparison with measurements, five of nine films with much La or Zr had a calculated κ of 1.6 to 1.8 times the measured one, though two of LaLuO₃ had a third too little. So a rise in κ that comes from adding either may not be real.", "atoms_in_the_cell": {"Hf": 16, "O": 66, "Ti": 4, "Zr": 13}, "density_g_per_cm3": 7.586, "youngs_modulus_gpa": 166.61, "mean_coordination": 6.606, "mean_bond_length_angstrom": 2.104, "formation_energy_ev_per_atom": -3.665, "static_dielectric_constant": 23.226, "refractive_index": 2.216, "tauc_gap_ev": 4.531, "bulk_modulus_gpa": 150.408, "shear_modulus_gpa": 63.331, "electronic_dielectric_constant": 4.738, "hse06_gap_between_levels_at_gamma_ev": 3.986, "failures": [], "structure_from_the_learned_potential": {"cubic_cell_side_angstrom": 10.504, "positions_angstrom": {"Hf": [[4.345, 0.083, 2.312], [3.52, 8.375, 10.503], [9.709, 2.934, 5.708], [7.312, 9.012, 7.933], [6.889, 9.06, 0.739], [9.808, 9.187, 5.986], [1.456, 0.707, 4.584], [2.085, 2.634, 8.563], [4.968, 0.545, 9.064], [5.073, 6.856, 6.307], [1.461, 0.767, 0.705], [7.257, 4.725, 2.616], [4.536, 6.041, 1.644], [6.826, 6.125, 9.651], [2.125, 8.036, 3.636], [9.849, 6.487, 2.797]], "O": [[10.206, 0.72, 5.769], [5.658, 3.536, 3.247], [5.642, 1.559, 1.429], [0.412, 4.93, 1.945], [8.22, 3.094, 1.712], [10.43, 9.761, 0.348], [3.28, 1.487, 10.14], [8.967, 7.562, 7.324], [3.353, 4.374, 1.666], [2.911, 4.331, 4.165], [0.687, 9.257, 4.511], [8.056, 7.914, 9.84], [1.054, 4.184, 9.545], [8.38, 4.801, 9.39], [3.253, 1.852, 4.852], [2.964, 7.281, 5.479], [6.298, 7.319, 8.01], [3.853, 9.371, 8.687], [4.726, 4.877, 5.815], [5.267, 8.655, 5.349], [4.934, 9.869, 0.438], [2.525, 10.12, 6.285], [5.561, 2.437, 5.991], [0.939, 0.994, 9.207], [5.89, 4.731, 0.648], [3.761, 1.587, 7.649], [5.719, 0.766, 4.087], [3.14, 6.344, 0.037], [8.27, 1.838, 7.157], [8.657, 5.197, 3.955], [5.885, 0.047, 7.161], [8.256, 10.359, 3.791], [1.071, 6.342, 4.074], [9.175, 7.67, 4.608], [2.656, 3.837, 6.993], [0.667, 0.523, 2.67], [2.66, 9.748, 1.239], [1.423, 6.334, 7.587], [3.02, 1.85, 2.087], [6.772, 10.137, 9.477], [0.005, 6.437, 10.059], [8.536, 5.65, 1.316], [0.589, 8.822, 7.442], [6.067, 6.375, 2.948], [8.23, 4.191, 6.716], [3.861, 6.838, 7.86], [8.274, 8.077, 2.234], [3.526, 7.615, 2.284], [8.982, 2.429, 9.534], [3.7, 3.809, 9.356], [3.165, 9.968, 3.868], [8.145, 0.116, 1.278], [5.548, 7.365, 0.296], [7.754, 9.469, 5.961], [0.307, 2.56, 7.404], [8.132, 2.374, 4.415], [0.687, 2.671, 4.261], [6.214, 4.787, 8.24], [0.53, 8.03, 2.252], [5.933, 9.223, 2.581], [0.602, 2.593, 1.049], [0.01, 4.819, 5.848], [6.929, 6.662, 5.448], [1.776, 8.132, 9.463], [6.041, 2.393, 8.928], [9.147, 10.01, 8.224]], "Ti": [[1.658, 5.967, 9.397], [4.475, 3.369, 4.604], [7.649, 3.374, 8.364], [9.784, 1.289, 8.371]], "Zr": [[7.238, 0.971, 5.563], [7.012, 8.3, 4.09], [10.198, 8.373, 9.323], [1.669, 3.493, 2.632], [4.294, 0.33, 5.77], [9.779, 4.156, 0.337], [9.716, 9.637, 2.356], [8.757, 6.031, 5.998], [4.396, 3.027, 0.639], [7.372, 1.478, 2.549], [4.709, 3.598, 7.568], [1.957, 5.379, 5.78], [2.528, 8.332, 7.417]]}}, "structure_relaxed_by_dft": {"cubic_cell_side_angstrom": 10.501, "positions_angstrom": {"Hf": [[4.342, 0.085, 2.315], [3.511, 8.372, 0.001], [9.71, 2.931, 5.698], [7.297, 9.011, 7.92], [6.883, 9.047, 0.742], [9.801, 9.195, 5.979], [1.462, 0.713, 4.588], [2.093, 2.621, 8.55], [4.965, 0.543, 9.072], [5.069, 6.851, 6.305], [1.457, 0.761, 0.71], [7.26, 4.725, 2.608], [4.534, 6.044, 1.65], [6.827, 6.12, 9.656], [2.121, 8.045, 3.64], [9.849, 6.487, 2.79]], "O": [[10.186, 0.727, 5.745], [5.663, 3.515, 3.229], [5.641, 1.55, 1.408], [0.407, 4.929, 1.942], [8.235, 3.097, 1.707], [10.422, 9.753, 0.348], [3.277, 1.48, 10.139], [8.959, 7.571, 7.34], [3.352, 4.38, 1.668], [2.925, 4.334, 4.175], [0.691, 9.259, 4.512], [8.051, 7.902, 9.846], [1.047, 4.175, 9.527], [8.372, 4.797, 9.394], [3.263, 1.844, 4.847], [2.965, 7.28, 5.475], [6.295, 7.311, 8.008], [3.855, 9.366, 8.682], [4.755, 4.87, 5.812], [5.245, 8.665, 5.362], [4.927, 9.861, 0.445], [2.508, 10.131, 6.285], [5.573, 2.436, 5.986], [0.937, 0.992, 9.21], [5.887, 4.729, 0.661], [3.764, 1.583, 7.651], [5.708, 0.767, 4.08], [3.13, 6.34, 0.04], [8.271, 1.837, 7.144], [8.653, 5.207, 3.955], [5.888, 0.042, 7.167], [8.242, 10.375, 3.786], [1.067, 6.339, 4.071], [9.182, 7.671, 4.614], [2.665, 3.837, 6.985], [0.667, 0.528, 2.672], [2.657, 9.745, 1.246], [1.41, 6.343, 7.586], [3.028, 1.846, 2.094], [6.761, 10.116, 9.481], [0.01, 6.427, 10.059], [8.519, 5.656, 1.315], [0.586, 8.825, 7.434], [6.064, 6.373, 2.959], [8.234, 4.193, 6.729], [3.851, 6.821, 7.859], [8.275, 8.077, 2.251], [3.517, 7.619, 2.278], [8.989, 2.433, 9.517], [3.697, 3.802, 9.351], [3.158, 9.964, 3.87], [8.129, 0.111, 1.273], [5.539, 7.357, 0.297], [7.745, 9.463, 5.944], [0.324, 2.535, 7.387], [8.131, 2.388, 4.41], [0.708, 2.678, 4.272], [6.208, 4.784, 8.25], [0.531, 8.034, 2.258], [5.927, 9.22, 2.585], [0.626, 2.597, 1.044], [0.006, 4.817, 5.854], [6.927, 6.677, 5.452], [1.774, 8.137, 9.458], [6.044, 2.386, 8.924], [9.134, 10.008, 8.209]], "Ti": [[1.661, 5.952, 9.392], [4.48, 3.357, 4.602], [7.643, 3.371, 8.359], [9.785, 1.28, 8.366]], "Zr": [[7.232, 0.977, 5.554], [7.016, 8.299, 4.088], [10.187, 8.356, 9.305], [1.68, 3.503, 2.626], [4.297, 0.304, 5.771], [9.779, 4.15, 0.333], [9.71, 9.645, 2.347], [8.753, 6.036, 6.001], [4.4, 3.027, 0.641], [7.365, 1.484, 2.538], [4.704, 3.598, 7.561], [1.944, 5.382, 5.776], [2.522, 8.334, 7.418]]}}, "run_times": ["melt and quench on the learned potential PET-MAD-S 1.6 (with VASP's single points, to correct its pressure), 6 runs (99 to 102 atoms): 4,411 to 9,282 s each on 4 vCPUs (AMD EPYC, Intel Xeon).", "r²SCAN+rVV10 relaxation in VASP, 6 runs (99 to 102 atoms): 342 to 753 s each on 16 vCPUs (AMD EPYC).", "r²SCAN response to a field in VASP, 4 runs (99 to 102 atoms): 1,012 to 1,891 s each on 16 vCPUs (AMD EPYC, Intel Xeon).", "r²SCAN+rVV10 force constants in VASP, 4 runs (99 to 102 atoms): 880 to 944 s each on 16 vCPUs (AMD EPYC).", "r²SCAN+rVV10 elastic constants in VASP, 6 runs (99 to 102 atoms): 986 to 2,617 s each on 16 vCPUs (AMD EPYC).", "HSE06 levels in VASP, 4 runs (99 to 102 atoms): 157 to 264 s each on 16 vCPUs (AMD EPYC, Intel Xeon).", "r²SCAN optical spectrum in VASP, 4 runs (99 to 102 atoms): 582 to 1,107 s each on 16 vCPUs (AMD EPYC, Intel Xeon)."]}